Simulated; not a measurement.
{"formula": "Ba2(O2)F6", "space_group": "P-1", "property": "electronic permittivity and Born charges", "method": {"name": "HSE06 perturbation theory, with the ions held, on the structure from r²SCAN, in its magnetic order", "program": "dft", "known_error": "In our tests of HSE06 on 15 magnetic insulators, beside four in which it gave no value or didn't finish, the electronic permittivity was typically 6% from the measured one, and no crystal's mean error was much over 10%, except in two compounds of Eu, whose values were 20 and 51% too high."}, "notes": ["The indices and the reflectance, at normal incidence, hold well below the gap and above the vibrations, and the polarisability is by Clausius and Mossotti's relation. A single permittivity is a mean over directions, and the single index and the reflectance follow from the mean electronic permittivity. The principal indices are listed lowest first, and the birefringence is their spread.", "Tensors have x along a and y in the plane of a and b, and a Born tensor is that of the atom at its site's listed position, with a row for each direction of the field. An element's sites are numbered in the structure's order.", "The structure's stability wasn't tested in HSE06.", "The remaining notes are on the crystal's structure and ground state.", "Where the moments lie on non-metals, the gap in r²SCAN can be far narrower than a hybrid functional's.", "r²SCAN can choose the wrong magnetic order, or give one to a crystal that really has none."], "caution": "Some of these results are doubtful; see the notes after them.", "values": {"electronic_permittivity": 3.11, "refractive_index": 1.76, "principal_refractive_indices": [1.442, 1.544, 2.209], "birefringence": 0.766, "reflectance_below_the_gap": 0.077, "electronic_polarisability_Å3_per_formula_unit": 17.0, "electronic_permittivity_tensor": [[2.11, 0.12, -0.04], [0.12, 3.22, -1.19], [-0.04, -1.19, 4.02]], "born_charges_e": [{"site": "Ba", "mean": 2.84, "tensor": [[2.6, 0, -0.01], [0, 2.57, -0.55], [0, -0.39, 3.35]]}, {"site": "O", "mean": 0.93, "tensor": [[0.34, 0.04, -0.03], [0.13, 0.91, -0.73], [-0.12, -1.09, 1.54]]}, {"site": "F1", "mean": -0.55, "tensor": [[-0.49, -0.02, 0.01], [-0.06, -0.37, -0.09], [0, -0.04, -0.77]]}, {"site": "F2", "mean": -1.6, "tensor": [[-1.3, -0.02, 0.01], [-0.01, -1.79, 0.61], [0, 0.5, -1.71]]}, {"site": "F3", "mean": -1.63, "tensor": [[-1.15, 0, 0.02], [-0.06, -1.32, 0.76], [0.12, 1.02, -2.4]]}]}, "structure": {"cell": {"a": 4.629, "b": 5.066, "c": 8.08, "alpha": 72.51, "beta": 73.48, "gamma": 89.37}, "sites": [["Ba", "2i", 0.1741, 0.1384, 0.1512], ["O", "2i", 0.4969, 0.5117, 0.5693], ["F", "2i", 0.0119, 0.1971, 0.489], ["F", "2i", 0.2345, 0.6777, 0.0337], ["F", "2i", 0.3559, 0.1521, 0.7829]], "relaxed_in": "r²SCAN", "starting_structure": "a calculated one from the Alexandria database"}, "ground_state": {"method": "r²SCAN", "program": "dft", "energy_above_hull_meV_per_atom": 71, "magnetic_order": "antiferromagnetic"}, "notes_on_the_results": {"notes": ["Where the gap without exact exchange is narrow or closed, as it is here, HSE06's electronic permittivity can be far off.", "The remaining notes are on the crystal's structure and ground state.", "The crystal's relaxation began in space group C2/m with 10 atoms in the primitive cell, and didn't keep that symmetry."]}, "run_times": {"this_property": ["HSE06 single point (20 atoms, 36 k-points, spin-polarised): 68 s on 16 vCPUs (Intel Xeon).", "HSE06 DFPT permittivity and Born charges with their ground state (20 atoms, 36 k-points, further k-points of its own for the field's response, spin-polarised): 12 min on 32 vCPUs (Intel Xeon).", "Together these used 6.6 vCPU-hours."]}}